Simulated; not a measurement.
{"formula": "La2Ni16Cu", "space_group": "R3m", "property": "magnetic moments under pressure", "method": {"name": "r²SCAN, from cells of slightly less and more volume with the shape and atoms relaxed, at 0 K", "program": "dft", "known_error": "In our tests of r²SCAN on three strongly magnetic metals, the net moment's fall with pressure was within 12% of the measured one in two of them, but three times too small in YFe₂, and in 29 crystals whose d ln m/d ln V was 1 or more, another meta-GGA found no magnetic order in half, and typically differed by a factor of two in the rest."}, "notes": ["The remaining notes are on the crystal's structure and ground state.", "r²SCAN can give a metal moments that are too large, or that the real one lacks, and can choose the wrong order."], "structure": {"cell": {"a": 8.357, "c": 12.06}, "sites": [["La", "3a", 0, 0, 0], ["La", "3a", 0, 0, 0.315], ["Ni", "3a", 0, 0, 0.5587], ["Ni", "9b", 0.1639, 0.8361, 0.8344], ["Ni", "9b", 0.1653, 0.8347, 0.4898], ["Ni", "9b", 0.1689, 0.8311, 0.1459], ["Ni", "18c", -0.0002, 0.2865, 0.6565], ["Cu", "3a", 0, 0, 0.7541]], "relaxed_in": "r²SCAN", "starting_structure": "a calculated one from the Alexandria database"}, "values": {"log_moment_slope_with_log_volume": 1.24, "hydrostatic_bulk_modulus_GPa": 155}, "ground_state": {"method": "r²SCAN", "program": "dft", "energy_above_hull_meV_per_atom": 25, "magnetic_order": "ferromagnetic"}, "notes_on_the_results": {"notes": ["With 2% less and more volume (steps of 0.02 in ln V), and the shape and atoms relaxed, in the same magnetic order, the pressure changes by +3.25 and −2.96 GPa, which is a bulk modulus of 155 GPa. Each 1% of volume changes a by 0.34% and c by 0.32%.", "The integral of the spin density's size, which is 0.59 μB per atom, changes by −2.56% when squeezed and by +2.41% when stretched, so d ln m/d ln V is 1.24. The net moment changes by −0.159 and +0.144 μB per formula unit."]}, "run_times": {"this_property": ["r²SCAN relaxation in a fixed cell, 5 runs (19 atoms, 400 k-points, spin-polarised): from 72 s (2 steps) to 3.0 min (3 steps) on 16 vCPUs, summing to 8.8 min."]}}